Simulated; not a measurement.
{"formula": "Sc2Ni3Si4", "space_group": "Cmce", "property": "plasma frequency and Fermi velocity", "method": {"name": "r²SCAN", "program": "The DFT code and BoltzTraP2 26.3.1", "known_error": "In our tests on 28 metals, its plasma frequencies missed the measured ones by 13% in the median and were mostly too high, most of all in the magnets Fe and FeSn, at 1.7 and 2.6 times the measured."}, "notes": ["BoltzTraP2 interpolated the bands from 1112 irreducible k-points. The sums over the Fermi surface are at 300 K, without spin–orbit coupling. The plasma frequency is Drude's, unscreened. All electrons are taken to have one mean free path λ, which isn't calculated. Correlations that make electrons heavier are left out."], "structure": {"cell": {"a": 5.164, "b": 13.71, "c": 6.825}, "sites": [["Sc", "8f", 0, 0.1052, 0.4017], ["Ni", "4a", 0, 0, 0], ["Ni", "8e", 0.25, 0.2677, 0.25], ["Si", "8e", 0.25, 0.4355, 0.25], ["Si", "8f", 0, 0.1791, 0.0191]], "relaxed_in": "r²SCAN", "starting_structure": "a calculated one from the Alexandria database"}, "values": {"plasma_frequency_eV": 2.9, "rms_fermi_velocity_1e5_m_per_s": 3.02, "resistivity_times_mean_free_path_1e-16_ohm_m2": 19.4, "lowest_plasma_frequency_eV": 2.72, "highest_plasma_frequency_eV": 3.18, "resistivity_times_mean_free_path_along_best_axis_1e-16_ohm_m2": 17.4, "resistivity_times_mean_free_path_along_worst_axis_1e-16_ohm_m2": 22.5}, "ground_state": {"method": "r²SCAN", "program": "dft", "energy_above_hull_meV_per_atom": 25, "magnetic_order": "none"}, "notes_on_the_results": {"notes": ["The plasma frequency is 3.18 eV along c, 2.78 along a and 2.72 along b, with a root mean square of 2.90. On their own k-mesh, these sums have 0.47 states per eV and atom at the Fermi level.", "The resistivity times λ is 17.4 × 10⁻¹⁶ Ω m² along c, 19.0 along a and 22.5 along b, with a harmonic mean of 19.4."]}, "run_times": {"this_property": ["r²SCAN single point with band energies, 8 runs (18 atoms, 192 k-points): from 12 s (bands at 70 k-points) to 39 s (bands at 556 k-points) on 16 vCPUs (AMD EPYC), summing to 3.4 min.", "BoltzTraP2, band interpolation and Boltzmann transport, 4 runs (18 atoms, 8 bands): from 3 s (70 irreducible k-points) to 7 s (1,112 irreducible k-points) on 4 vCPUs (AMD EPYC), summing to 18 s.", "Together these used 56 vCPU-minutes."]}}